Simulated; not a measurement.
{"formula": "MnCr2O8", "space_group": "P-3", "property": "effective masses", "method": {"name": "r²SCAN+U+rVV10 without spin–orbit coupling or phonons, as the bare bands' conductivity masses, averaged over each edge's carriers at 300 K", "program": "The DFT code and BoltzTraP2 26.3.1"}, "notes": ["A carrier's mass is the harmonic mean over directions.", "The distance to the next band is the least at one k-point, among the states within 0.1 eV of the edge.", "A density-of-states mass is that of one band with both spins which would hold as many carriers.", "The moments are held in their order, which a real crystal may have lost at 300 K. Another order, even of nearly the same energy, can halve or double a heavy mass.", "These masses can depend strongly on the U, and with the same U two codes differed by a quarter in one of our tests. Real carriers in such a crystal may hop as small polarons, which are left out.", "Coordinates of k are in the reciprocal axes of the conventional cell.", "The remaining notes are on the crystal's structure and ground state.", "In our tests on oxides, the gap in r²SCAN with a U missed measured ones by 0.5 eV on average, and was about as often too wide as too narrow.", "r²SCAN+U+rVV10 can choose the wrong magnetic order, or give one to a crystal that really has none."], "caution": "Some of these results are doubtful; see the notes after them.", "values": {"electron_mass_mₑ": 6.3, "electron_masses_by_direction_mₑ": {"in the ab plane": 4.8, "along c": 19}, "electron_density_of_states_mass_mₑ": 9.3, "effective_density_of_conduction_states_at_300_K_per_cm3": 7.2e+20, "conduction_bottom_at": "near k = (0.1, 0.19, 0.15)", "distance_to_the_next_conduction_band_of_its_spin_eV": 0.0, "distance_to_the_conduction_bottom_of_the_other_spin_eV": 0.33, "hole_mass_mₑ": 4.6, "hole_masses_by_direction_mₑ": {"in the ab plane": 5.9, "along c": 3.2}, "hole_density_of_states_mass_mₑ": 7.7, "effective_density_of_valence_states_at_300_K_per_cm3": 5.4e+20, "valence_top_at": "M", "distance_to_the_next_valence_band_of_its_spin_eV": 0.01, "distance_to_the_valence_top_of_the_other_spin_eV": 0.04}, "structure": {"cell": {"a": 4.97, "c": 6.618}, "sites": [["Mn", "1a", 0, 0, 0], ["Cr", "2d", "1/3", "2/3", 0.247], ["O", "2d", "1/3", "2/3", 0.4831], ["O", "6g", 0.0444, 0.325, 0.1658]], "relaxed_in": "r²SCAN+U+rVV10 (U = 1.7 eV on Mn and 1 eV on Cr)", "starting_structure": "a calculated one, made by putting other elements into a structure from the Materials Project or the Crystallography Open Database and relaxing it with the learned potential PET-OMat"}, "ground_state": {"method": "r²SCAN+U+rVV10", "program": "dft", "energy_above_hull_meV_per_atom": 99, "magnetic_order": "ferromagnetic", "kind_of_order_is_decided_in_this_method": false}, "notes_on_the_results": {"notes": ["The remaining notes are on the crystal's structure and ground state.", "The magnetic order is undecided, since the lowest states are too close to rank with confidence."], "on_the_method": {"known_error": "We have no test on magnets or on bands as narrow as its electrons' and holes', whose masses depend strongly on the functional and the U, and whose real carriers often hop as small polarons."}}, "run_times": {"this_property": ["r²SCAN+U+rVV10 single point with band energies, 6 runs (11 atoms, 288 k-points, spin-polarised): from 9 s (bands at 1 k-point) to 29 s (bands at 291 k-points) on 16 vCPUs (AMD EPYC), summing to 1.9 min.", "BoltzTraP2, band interpolation and Boltzmann transport (11 atoms, 12 bands, 590 irreducible k-points): 13 s on 4 vCPUs (AMD EPYC).", "Together these used 31 vCPU-minutes."]}}